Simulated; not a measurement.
{"formula": "TiV4Mo", "space_group": "P2_1/m", "property": "plasma frequency and Fermi velocity", "method": {"name": "r²SCAN", "program": "The DFT code and BoltzTraP2 26.3.1", "known_error": "In our tests on 28 metals, its plasma frequencies missed the measured ones by 13% in the median and were mostly too high, most of all in the magnets Fe and FeSn, at 1.7 and 2.6 times the measured."}, "notes": ["BoltzTraP2 interpolated the bands from 824 irreducible k-points. The sums over the Fermi surface are at 300 K, without spin–orbit coupling. The plasma frequency is Drude's, unscreened. All electrons are taken to have one mean free path λ, which isn't calculated. Correlations that make electrons heavier are left out.", "These are the figures of the magnetic order that is given, and can change much with that order.", "The remaining notes are on the crystal's structure and ground state.", "r²SCAN can give a metal moments that are too large, or that the real one lacks, and can choose the wrong order.", "r²SCAN's large moments on V made several metals' volumes over 5% too large in our tests."], "values": {"plasma_frequency_eV": 3.03, "rms_fermi_velocity_1e5_m_per_s": 2.69, "resistivity_times_mean_free_path_1e-16_ohm_m2": 16.0, "lowest_plasma_frequency_eV": 2.35, "highest_plasma_frequency_eV": 3.72, "resistivity_times_mean_free_path_along_best_axis_1e-16_ohm_m2": 10.1, "resistivity_times_mean_free_path_along_worst_axis_1e-16_ohm_m2": 26.7}, "structure": {"cell": {"a": 5.407, "b": 4.328, "c": 7.957, "beta": 109.5}, "sites": [["Ti", "2e", 0.1267, 0.25, 0.2546], ["V", "2e", 0.1165, 0.25, 0.918], ["V", "2e", 0.1345, 0.25, 0.5915], ["V", "2e", 0.6289, 0.25, 0.5743], ["V", "2e", 0.6186, 0.25, 0.917], ["Mo", "2e", 0.6237, 0.25, 0.2472]], "relaxed_in": "r²SCAN", "starting_structure": "a calculated one from the Alexandria database"}, "ground_state": {"method": "r²SCAN", "program": "dft", "energy_above_hull_meV_per_atom": 14, "magnetic_order": "antiferromagnetic"}, "notes_on_the_results": {"notes": ["The plasma frequency is 3.72 eV along a, 2.85 along b and 2.35 normal to the ab plane, with a root mean square of 3.03. On their own k-mesh, these sums have 0.71 states per eV and atom at the Fermi level.", "The resistivity times λ is 10.1 × 10⁻¹⁶ Ω m² along a, 19.3 along b and 26.7 normal to the ab plane, with a harmonic mean of 16.0."]}, "run_times": {"this_property": ["r²SCAN single point with band energies, 6 runs (12 atoms, 490 k-points, spin-polarised): from 60 s (bands at 126 k-points) to 1.7 min (bands at 412 k-points) on 16 vCPUs, summing to 8.4 min.", "BoltzTraP2, band interpolation and Boltzmann transport, 3 runs (12 atoms): from 6 s (18 bands, 126 irreducible k-points) to 9 s (20 bands, 824 irreducible k-points) on 4 vCPUs (Intel Xeon), summing to 22 s.", "Together these used 2.3 vCPU-hours."]}}